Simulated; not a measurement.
{"formula": "YScPd6", "space_group": "P4/mmm", "property": "relaxed structure and formation energy", "method": {"name": "r²SCAN", "program": "dft", "known_error": "On alloys and other crystals with few anions or none in our tests, it missed measured formation enthalpies by 0.05 eV per atom and volumes by 1.5% on average. Its competing phases and elements may have used any of our builds. Put on one zero, their energies agreed within 0.13 meV per atom in nine of ten, but about one magnetic run in fifty ended in another state."}, "notes": ["A learned potential took the relaxation's first steps, and DFT finished it. No distortion of lower symmetry was looked for, except any that an order of spins or orbitals brings, so the crystal may be unstable against one.", "The hull is built from a list of measured and predicted phases of these elements, in the same method. Most of those were relaxed by a learned potential and then loosely by DFT, which in a few left the potential's cell as it was.", "In our tests the cohesive energies of 22 transition metals missed by 0.4 eV per atom on average, and a compound carries its elements' errors in proportion.", "The states at the Fermi level are averaged over about 0.1 eV.", "A label such as Pd1 counts that element's sites, in the structure's order.", "The formation energy is relative to hcp Y (ferromagnetic in r²SCAN, unlike the real metal; the moments lower that metal by about 40 meV per Y atom), hcp Sc (ferromagnetic in r²SCAN, unlike the real metal; the moments lower that metal by about 40 meV per Sc atom) and fcc Pd (ferromagnetic in r²SCAN, unlike the real metal; the moments lower that metal by about 10 meV per Pd atom).", "Our list of phases has no other structure of this formula, so none was compared."], "values": {"formation_energy_eV_per_atom": -0.871, "energy_above_hull_meV_per_atom": 4, "cohesive_energy_eV_per_atom": 4.96, "band_gap_eV": 0.0, "states_at_fermi_level_per_eV_per_atom": 0.47, "unenhanced_sommerfeld_coefficient_mJ_per_K2_per_mol_of_atoms": 1.11, "density_g_per_cm3": 9.76, "volume_Å3_per_atom": 16.43, "magnetic_order": "none", "dimensions_of_bonding": 3, "is_polar": false, "nearest_neighbours_Å": {"Pd–Pd": 2.8, "Sc–Pd": 2.8, "Y–Pd": 2.86}, "neighbours": {"Y": "12 Pd (4 at 2.86 and 8 at 2.91 Å) [cuboctahedron]", "Sc": "12 Pd (8 at 2.80 and 4 at 2.86 Å) [cuboctahedron]", "Pd1": "4 Y at 2.86 Å and 8 Pd at 2.91 Å [cuboctahedron]", "Pd2": "8 Pd at 2.80 Å and 4 Sc at 2.86 Å [cuboctahedron]", "Pd3": "2 Sc at 2.80 Å, 8 Pd (2 at 2.80, 4 at 2.86 and 2 at 2.91 Å) and 2 Y at 2.91 Å [cuboctahedron]"}, "lowest_mixture_of_other_formulas": [{"formula": "ScPd3", "space_group": "Pm-3m", "share_of_atoms": 0.5, "formation_energy_eV_per_atom": -0.867, "structure_is_from": "the Materials Project"}, {"formula": "YPd3", "space_group": "Pm-3m", "share_of_atoms": 0.5, "formation_energy_eV_per_atom": -0.883, "structure_is_from": "the Materials Project"}], "energy_above_that_mixture_meV_per_atom": 4}, "structure": {"cell": {"a": 4.043, "c": 8.043}, "sites": [["Y", "1a", 0, 0, 0], ["Sc", "1b", 0, 0, 0.5], ["Pd", "1c", 0.5, 0.5, 0], ["Pd", "1d", 0.5, 0.5, 0.5], ["Pd", "4i", 0, 0.5, 0.2596]], "relaxed_in": "r²SCAN", "before_relaxation": {"source": "a calculated one from the Alexandria database", "space_group": "P4/mmm", "cell": {"a": 4.081, "c": 8.109}, "sites": [["Y", "1a", 0, 0, 0], ["Sc", "1b", 0, 0, 0.5], ["Pd", "1c", 0.5, 0.5, 0], ["Pd", "1d", 0.5, 0.5, 0.5], ["Pd", "4i", 0, 0.5, 0.2597]]}}, "notes_on_the_results": {"notes": ["The relaxed crystal is itself among the listed phases, one built by analogy with a form of CeScPd₆.", "No lower state came from starting with parallel spins."]}, "run_times": {"relaxation_and_ground_state": ["The learned potential PET-MAD, first guess at the structure, which DFT may not use (8 atoms): 12 s on 4 vCPUs (AMD EPYC).", "r²SCAN single point, 5 runs (8 atoms): from 6 s (216 k-points, light settings) to 10 s (216 k-points, spin-polarised, light settings) on 4 vCPUs (AMD EPYC), summing to 44 s.", "r²SCAN relaxation (8 atoms, 294 k-points, 4 steps): 13 s on 4 vCPUs (AMD EPYC).", "r²SCAN single point with band energies (8 atoms, 384 k-points, bands at 160 k-points): 15 s on 4 vCPUs (AMD EPYC).", "Together these used 5.6 vCPU-minutes."]}}